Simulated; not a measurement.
{"formula": "RbZn2(HPO4)(PO4)", "space_group": "P-1", "property": "point defect", "of": {"defect": "N on O's site", "site": ["O", "2i", 0.4285, 0.6951, 0.5493]}, "method": {"name": "r²SCAN supercell at one k-point, searched from several starting structures in PBEsol, corrected for its size, and set against HSE06's band edges", "program": "VASP 6.6.1, with our DFT code for the band edges and the permittivity, and pydefect 0.10.1 for the correction", "known_error": "Twenty-four acceptors' levels were 0.26 eV from measured ones on average, and mostly too deep; formation energies were 0.5 eV off for Schottky and Frenkel pairs, nearly all in halides, and a like calculation of neutral oxygen vacancies was 0.8 eV off."}, "notes": ["H₂, N₂ and O₂ are taken as no richer than at 1000 K and 1 bar, and all else is at 0 K.", "The remaining notes are on the crystal's structure and ground state.", "The gap in r²SCAN is typically 20 to 30% too narrow, by our tests."], "caution": "Some of these results are doubtful; see the notes after them.", "values": {"host_band_gap_eV": 5.96, "stable_charges": [1, 0, -1], "transition_levels": [{"charges": "+1/0", "above_valence_band_eV": 0.26, "below_conduction_band_eV": 5.7}, {"charges": "0/-1", "above_valence_band_eV": 3.03, "below_conduction_band_eV": 2.93}], "formation_energy_with_fermi_level_at_valence_band_top_eV": {"+1": 3.29, "0": 3.55, "-1": 6.58}, "formation_energy_with_fermi_level_in_mid_gap_eV": 3.55, "growth_for_these_energies": {"favours_the_defect": "most", "chemical_potentials_from_elements_at_0_K_eV": {"N": -1.03, "O": -1.95}, "in_equilibrium_with": ["H₂ gas at 1000 K and 1 bar", "N₂ gas at 1000 K and 1 bar", "solid RbZn₄(PO₄)₃ (structure by analogy)", "solid RbZnPO₄ from the Materials Project", "solid Rb₂Zn₃(P₂O₇)₂ from the Materials Project"]}, "unpaired_electrons": {"+1": 0, "0": 1, "-1": 0}, "capture_of_a_carrier": {"charge_before": -1, "captures": "hole", "zero_phonon_line_eV": 3.03, "relaxation_energy_eV": 1.18, "mean_phonon_energy_meV": 114, "huang_rhys_factor": null, "classical_barrier_to_nonradiative_capture_eV": 0.72, "emission_peak_if_radiative_eV": 1.85, "emission_width_at_300_K_eV": 0.88}}, "structure": {"cell": {"a": 5.237, "b": 8.87, "c": 9.76, "alpha": 75.36, "beta": 77.3, "gamma": 73.74}, "sites": [["Rb", "2i", 0.2079, 0.2064, 0.3213], ["Zn", "2i", 0.1144, 0.1166, 0.7734], ["Zn", "2i", 0.3094, 0.3887, 0.8883], ["H", "2i", 0.44, 0.5797, 0.5963], ["P", "2i", 0.17, 0.7443, 0.9506], ["P", "2i", 0.3876, 0.7471, 0.3862], ["O", "2i", 0.0282, 0.2686, 0.9021], ["O", "2i", 0.0706, 0.9046, 0.8528], ["O", "2i", 0.0849, 0.7971, 0.3863], ["O", "2i", 0.1475, 0.6116, 0.8823], ["O", "2i", 0.4285, 0.6951, 0.5493], ["O", "2i", 0.4557, 0.7265, 0.9757], ["O", "2i", 0.4732, 0.3983, 0.6844], ["O", "2i", 0.4834, 0.1119, 0.6801]], "relaxed_in": "r²SCAN", "starting_structure": "a measured one from the Crystallography Open Database"}, "ground_state": {"method": "r²SCAN", "program": "our DFT code", "energy_above_hull_meV_per_atom": 0, "magnetic_order": "none"}, "notes_on_the_results": {"notes": ["Charges from +3 to −1 were calculated, in a supercell of 84 atoms whose images lie 11.4 Å apart. There, at one mean-value k-point, away from Γ, VASP relaxed 16 defect structures with PBEsol, and then, with r²SCAN, the best at each charge that the defect held. A relaxation stops, often at its first step in the second functional, once it is predicted to gain under 4 meV more in the first or 8 meV in the second, and that gain is counted. One that runs out of steps may have up to 50 meV left. The size correction (after Kumagai and Oba) uses a static permittivity of 5.0 to 5.9 by axis. Of three sites it is on the one that is lowest at a charge of −1, by 0.03 and 0.30 eV in PBEsol. Its other charges were started only there, and on another site its levels may differ. Of the eight sites that O has, only three were calculated.", "Aligned by the mean electrostatic potential, HSE06's valence-band top lies 0.91 eV below r²SCAN's, and its conduction-band bottom 0.40 eV above r²SCAN's, whose gap is 4.65 eV with the supercell's settings. Unless it is said below, a deep level stays put while those edges move, so its depth changes by that edge's shift.", "At a charge of −1, it has 1 H at 1.01 Å and 1 P at 1.57 Å, where O had 1 H at 1.00 Å and 1 P at 1.59 Å, and lies 0.3 Å off the site. At a charge of 0, with one unpaired electron and 77% of the atoms' spin on one N, it has 1 H at 1.03 Å and 1 P at 1.66 Å, where O had 1 H at 1.00 Å and 1 P at 1.59 Å. At a charge of +1, it has 1 H at 1.05 Å and 1 P at 1.65 Å, where O had 1 H at 1.00 Å and 1 P at 1.59 Å, and lies 0.5 Å off the site.", "At a charge of −1 the defect can capture a hole from the valence-band top, which frees 3.03 eV. The atoms then move, by 3.2 amu^½ Å in mass-weighted distance, and give 1.18 eV to phonons, so the emission peaks at 1.85 eV. Of that relaxation, 0.44 eV is the correction for the cell's size, mostly for the ions' polarisation beyond it. The motion and its forces are only those within the cell. By the forces that set off that motion, the phonons' mean energy is 114 meV, and so the Huang–Rhys factor is 10. That makes the band 0.87 eV wide at half its height in the cold, and 0.88 eV at 300 K. The two states' parabolas cross 0.72 eV up, which is the classical barrier to capture without light. Any error in HSE06's gap passes into these energies. Stiff modes rule the phonons' mean energy, and far softer ones the atoms' motion, so that Huang–Rhys factor can't be trusted. The hole is taken from its band's edge, though by this method it first traps itself in this crystal, by 0.84 eV, which would lower the zero-phonon line by as much. In our tests in GaN, this method's emission peaks were 0.15 to 0.9 eV too low.", "The level (+1/0) lies inside r²SCAN's own valence band, and would leave the gap if it moved with that edge to HSE06's. By this method, the last hole at a charge of +1 is bound hardly more deeply, if at all, than one that traps itself in the perfect crystal, which gains 0.84 eV with its self-interaction avoided. So it may belong or pass to the host, and that charge may not be stable. Only the nearest neighbours are listed, so longer bonds may be left out. HSE06 often makes so wide a gap too narrow, by a few tenths of an eV or, in the widest, by over 2 eV, so levels may lie further from one edge or both than is given, and one just inside the true gap may be missed. The edges' error also passes into the formation energies of charged states, and of those with a shallow or localised carrier."]}, "run_times": {"this_property": ["Our DFT code, r²SCAN single point (28 atoms, 24 k-points): 17 s on 4 vCPUs (AMD EPYC).", "Our DFT code, HSE06 single point with band energies (28 atoms, 18 k-points, bands at 1 k-point): 3.2 min on 16 vCPUs (AMD EPYC).", "Our DFT code, r²SCAN single point with band energies (28 atoms, 56 k-points, bands at 4 k-points): 9 s on 16 vCPUs (AMD EPYC).", "Our DFT code, r²SCAN DFPT Γ-point phonons, permittivity and Born charges with their ground state (28 atoms, 24 k-points, further k-points of its own for the field's response): 86 s on 16 vCPUs (AMD EPYC).", "pydefect, finite-size charge corrections, 16 runs: 2 to 3 s each on 4 vCPUs, summing to 39 s.", "Its runs, timed or not, include those on the perfect crystal, and any on an element, but not those behind its hull of competing phases."]}}